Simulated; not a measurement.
{"formula": "Tl2PaF7", "space_group": "C2/c", "property": "relaxed structure and formation energy", "method": {"name": "r²SCAN", "program": "dft", "known_error": "On compounds of Pa to Cm in our tests, with or without rVV10, it missed over 50 measured formation enthalpies by 0.07 to 0.08 eV per atom and 147 volumes by 2.2% on average. Its competing phases and elements may have used any of our builds. Put on one zero, their energies agreed within 0.13 meV per atom in nine of ten, but about one magnetic run in fifty ended in another state."}, "notes": ["A learned potential took the relaxation's first steps, and DFT finished it. No distortion of lower symmetry was looked for, except any that an order of spins or orbitals brings, so the crystal may be unstable against one.", "The values with spin–orbit coupling rest on a further run, with no atom moved. All the others leave it out. With Pa to Cm we haven't tested the coupling's effect on the formation energy against measurement, and it can differ much between functionals and between programs.", "The hull is built from a list of measured and predicted phases of these elements, in the same method. Most of those were relaxed by a learned potential and then loosely by DFT, which in a few left the potential's cell as it was.", "In our tests the cohesive energies of Th to Cm missed by up to 1 eV per atom.", "Without spin–orbit coupling, which lowers free atoms of Tl, Pb, Bi and Po, the cohesive energy is too high.", "A label such as F1 counts that element's sites, in the structure's order.", "The formation energy is relative to hcp Tl, tetragonal Pa and F₂ molecules.", "Our list of phases has no other structure of this formula, so none was compared.", "Few compounds of Pa have been made, so a missing competing phase is likelier than usual.", "Protactinium has no stable isotope, so this crystal is radioactive.", "Where empty 5f levels set the gap, that in r²SCAN can be far narrower than a hybrid functional's, and we haven't tested it against measurement.", "With spin–orbit coupling a gap in r²SCAN is usually too narrow, so it needn't be nearer the real one than the gap without."], "values": {"formation_energy_eV_per_atom": -3.287, "energy_above_hull_meV_per_atom": 0, "cohesive_energy_eV_per_atom": 4.96, "band_gap_eV": 3.37, "gap_is_direct": false, "least_direct_gap_eV": 3.4, "density_g_per_cm3": 7.72, "volume_Å3_per_atom": 16.63, "magnetic_order": "none", "formation_energy_with_spin_orbit_eV_per_atom": -3.257, "band_gap_with_spin_orbit_eV": 3.19, "least_direct_gap_with_spin_orbit_eV": 3.23, "dimensions_of_bonding": 3, "is_polar": false, "nearest_neighbours_Å": {"Pa–F": 2.17, "Tl–F": 2.74}, "neighbours": {"Tl": "9 F at 2.74 to 3.20 Å [1 more F at 3.42 Å]", "Pa": "9 F at 2.17 to 2.50 Å", "F1": "1 Pa at 2.22 Å and 2 Tl at 2.74 Å", "F2": "2 Pa at 2.27 and 2.50 Å (118° apart) and 2 Tl at 2.85 and 3.20 Å", "F3": "1 Pa at 2.17 Å and 3 Tl (1 at 2.91, 1 at 2.97 and 1 at 3.08 Å)", "F4": "1 Pa at 2.17 Å and 3 Tl (1 at 2.86, 1 at 2.88 and 1 at 2.89 Å)"}, "lowest_mixture_of_other_formulas": [{"formula": "Tl3PaF8", "space_group": "Pm-3m", "share_of_atoms": 0.6, "formation_energy_eV_per_atom": -3.046, "structure_is_from": "Alexandria"}, {"formula": "TlPaF6", "space_group": "C2/m", "share_of_atoms": 0.4, "formation_energy_eV_per_atom": -3.591, "structure_is_from": "our own calculations"}], "energy_above_that_mixture_meV_per_atom": -23}, "structure": {"cell": {"a": 14.181, "b": 6.98, "c": 8.171, "beta": 124.7}, "sites": [["Tl", "8f", 0.1706, 0.0077, 0.1021], ["Pa", "4e", 0, 0.4751, 0.25], ["F", "4e", 0, 0.1565, 0.25], ["F", "8f", 0.0718, 0.3717, 0.0777], ["F", "8f", 0.1098, 0.2856, 0.7915], ["F", "8f", 0.1711, 0.3819, 0.4861]], "relaxed_in": "r²SCAN", "before_relaxation": {"source": "a calculated one from the Alexandria database", "space_group": "C2/c", "cell": {"a": 14.484, "b": 7.128, "c": 8.404, "beta": 125.39}, "sites": [["Tl", "8f", 0.171, 0.0171, 0.0947], ["Pa", "4e", 0, 0.4662, 0.25], ["F", "4e", 0, 0.1516, 0.25], ["F", "8f", 0.0705, 0.3702, 0.0852], ["F", "8f", 0.1086, 0.2956, 0.798], ["F", "8f", 0.1683, 0.3788, 0.4935]]}}, "notes_on_the_results": {"notes": ["Through its 9 F, Tl shares faces with 2 Tl and 1 Pa, edges with 4 Tl and 3 Pa, and corners with 1 Tl and 2 Pa. Through its 9 F, Pa shares faces with 2 Tl, edges with 6 Tl and 2 Pa, and corners with 4 Tl.", "The relaxed crystal is itself among the listed phases, one from Alexandria.", "No moments survive from a start with parallel spins.", "The band gap is indirect, from a point near k = (0.08, 0, 0.42) to the zone-boundary point k = (1, 0, 0). The least direct gap lies at a point near k = (0.17, 0, 0.35). Here k is in the reciprocal axes of the conventional cell."]}, "run_times": {"relaxation_and_ground_state": ["The learned potential PET-MAD, first guess at the structure, which DFT may not use (20 atoms): 15 s on 4 vCPUs (AMD EPYC).", "r²SCAN single point, 2 runs (20 atoms): 10 s (24 k-points) and 27 s (30 k-points, spin-polarised) on 4 vCPUs (Intel Xeon).", "r²SCAN relaxation, 2 runs (20 atoms): 8 s (135 k-points, 2 steps) and 11 s (30 k-points, 8 steps) on 16 vCPUs (AMD EPYC).", "r²SCAN single point with band energies, 3 runs (20 atoms, 30 k-points): from 5 s (bands at 32 k-points) to 12 s (bands at 44 k-points) on 16 vCPUs, summing to 24 s.", "r²SCAN+SOC single point with band energies, 2 runs (20 atoms, 24 k-points): 8 s (bands at 12 k-points) and 13 s (with a search for the band edges over many further k-points) on 16 vCPUs (AMD EPYC).", "Together these used 21 vCPU-minutes."]}}